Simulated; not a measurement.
{"material": "amorphous SiO₂/largely crystalline HfO₂ with an oxide layer of 75% Zr and 25% Lu", "family": "dipole layers between amorphous silica and largely crystalline hafnia", "design": {"dopant": "Zr", "codopant": "Lu", "share": 25}, "added_cations_1e14_per_cm2": {"Lu": 1.81, "Zr": 5.44}, "method": "Learned potentials made this structure. NEP89 quenched the two films, and PET-MAD relaxed them, and then, with every mass set to 25 u, melted the middle of the stack at 5000 K, held it at 3200 K for 4.5 ps, cooled it to 1400 K in 9 ps and then to 100 K, and relaxed it. r²SCAN at 500 eV (PAW, Γ point, dipole correction) then relaxed it for up to 12 steps, towards 0.12 eV/Å. Atoms tagged 0 stayed where the potentials put them, and those tagged 2 moved as one body. The undoped stacks' and crystalline oxides' values were calculated beforehand in the DFT code, with the same PAW files. A threshold shift is the vacuum step of a blank, which is the same stack with a layer of HfO₂, less this stack's.", "check_against_measurements": "This method missed its check: for six elements, differences between mean shifts were 0.32 V off, where 0.25 was allowed and predicting no change gives 0.44. That supports a large change's direction, and not its size. The other quantities are unchecked. No measured shift was compared for Lu. No measured shift was compared for Zr.", "limits": "There is no silicon channel, gate metal or fixed charge, and the layer was put at the interface by hand. The potentials have no explicit long-range electrostatics. PET-MAD's energies favour large dipoles more than r²SCAN's do, so it probably exaggerates differences between layers. The slab's free faces can set its gap. The melt's height is fixed by an assumed volume for each oxide, which the added thickness mostly repeats.", "note": "This is one small glass. Its step scatters from glass to glass by 0.6 to 1.2 V, depending on the layer, so only the mean of many is a prediction. A state's shares are as the DFT code divides it among the atoms, and another division would give other shares.", "zero_of_the_shifts": "The blank only adds HfO₂ to HfO₂, which should shift nothing, yet its vacuum step lies 0.26 ± 0.05 V from that of the stack with no layer, for an unknown cause. So the zero of these shifts is unsure by about that much, and those from the blank were mostly more negative than the measured ones. This layer's mean shift is negative from the blank and positive from the stack with no layer, so the calculation doesn't show which way it moves a threshold.", "threshold_shift_of_all_cells_V": {"mean": -0.093, "standard_error": 0.061, "cells": 127, "mean_from_the_stack_with_no_layer": 0.165}, "r2SCAN": {"vacuum_step_hafnia_less_silica_eV": -0.93, "slab_gap_eV": 4.376, "highest_filled_state_shares": {"Si": 0.0, "O": 0.96, "Hf": 0.04, "Zr": 0.0, "Lu": 0.0}, "lowest_empty_state_shares": {"Si": 0.0, "O": 0.36, "Hf": 0.15, "Zr": 0.47, "Lu": 0.01}, "threshold_shift_V": -1.152, "largest_force_left_eV_per_angstrom": 0.071, "dopants": {"Lu": {"effective_coordination_number": 4.66, "oxygen_bond_angstrom": 2.181, "share_of_its_oxygens_on_Si": 0.36, "share_of_its_oxygens_on_Hf": 0.27}, "Zr": {"effective_coordination_number": 5.38, "oxygen_bond_angstrom": 2.089, "share_of_its_oxygens_on_Si": 0.22, "share_of_its_oxygens_on_Hf": 0.63}}, "Si_O_Si_bridges": 45, "oxygens_on_one_Si": 6, "O_O_bonds": 0}, "structure_from_the_learned_potentials": {"cell_angstrom": [10.5, 10.5, 29.0], "elements": "Si Si Si O O Si O Si O O O O O Si O Si O Si O O O Si O O Si O O O O O Si Si Si O Si Si O Si O O O O Si O Si O O O O O Si Si O O O Si Si O O O Si O O Si O O O O O O O O Hf O O O Hf O O O O O O O O O O O Hf Hf O O O O Hf O Hf Hf Hf Hf Hf O O O O Hf O Hf O Hf Hf O O O O Hf O O Hf O Hf Hf Hf O O Hf Hf O Hf Hf O O O O Hf O O O O O O O O O Zr Lu O Zr Lu O O O Zr O O O O O O Zr Zr O Zr O O O O", "tags": "10000010011110101010001000001111110011000001101000111111111011110110100012221221221222211111122111212121121212221121112221122111221221211122122111111111111111111111111", "positions_angstrom": [[3.785, 6.303, 11.846], [4.351, 6.326, 8.725], [2.448, 8.462, 7.877], [2.838, 4.144, 6.036], [7.627, 9.33, 5.179], [5.653, 1.527, 7.626], [5.226, 0.678, 8.906], [7.677, 0.293, 5.873], [6.146, 0.677, 6.307], [8.044, 3.26, 11.42], [2.553, 8.614, 14.829], [3.737, 6.188, 10.216], [5.338, 6.827, 12.038], [7.079, 5.138, 5.979], [7.925, 0.868, 12.383], [1.261, 4.443, 6.286], [1.379, 3.484, 10.301], [0.442, 7.311, 6.227], [4.975, 9.064, 10.472], [1.574, 8.473, 6.493], [0.241, 3.421, 5.485], [9.214, 2.897, 5.802], [8.698, 5.978, 12.037], [8.537, 1.519, 5.142], [8.112, 7.9, 5.809], [5.745, 7.101, 8.567], [7.882, 7.853, 7.43], [10.353, 6.924, 7.678], [9.539, 4.481, 9.777], [10.241, 1.698, 11.564], [0.242, 7.398, 9.247], [8.651, 1.72, 11.239], [8.34, 7.301, 11.099], [0.954, 6.107, 9.92], [7.291, 6.694, 8.419], [4.309, 4.074, 6.715], [2.484, 10.257, 12.978], [8.283, 0.784, 14.0], [3.362, 9.729, 8.224], [4.557, 2.524, 7.027], [8.149, 4.062, 5.417], [8.451, 0.153, 7.291], [8.473, 1.536, 8.159], [9.628, 7.95, 10.327], [4.175, 10.219, 9.616], [7.405, 5.312, 7.571], [1.365, 8.529, 9.098], [3.285, 7.091, 7.791], [7.002, 2.208, 8.229], [9.685, 7.836, 5.374], [5.643, 8.405, 11.835], [9.03, 4.536, 11.313], [7.71, 6.426, 9.906], [3.436, 5.014, 12.703], [10.334, 4.139, 12.29], [0.78, 2.892, 11.684], [3.217, 1.075, 12.297], [8.713, 1.18, 9.718], [0.271, 6.399, 14.522], [4.376, 4.826, 8.15], [3.22, 8.835, 13.36], [7.305, 8.39, 11.712], [4.302, 1.83, 13.169], [0.631, 4.607, 9.425], [0.984, 4.418, 7.906], [3.387, 0.622, 10.725], [2.054, 2.282, 12.427], [9.368, 2.627, 7.399], [9.852, 0.33, 14.113], [7.318, 6.586, 5.244], [1.026, 5.926, 5.649], [5.529, 4.662, 5.789], [1.552, 9.857, 19.777], [3.965, 6.416, 22.035], [6.452, 1.17, 23.794], [3.965, 9.915, 22.037], [6.69, 2.95, 19.758], [6.494, 6.416, 21.837], [1.247, 6.412, 21.858], [7.964, 4.559, 19.973], [6.451, 4.667, 23.792], [3.652, 1.162, 23.855], [7.78, 5.866, 17.917], [8.892, 8.164, 23.858], [1.206, 4.662, 23.814], [6.452, 8.172, 23.787], [9.221, 2.909, 22.043], [2.761, 4.49, 16.138], [6.867, 9.881, 19.74], [4.135, 8.131, 18.464], [5.265, 6.295, 18.188], [7.996, 2.866, 17.914], [2.752, 2.621, 17.932], [6.494, 9.923, 21.833], [2.503, 6.413, 23.438], [0.291, 8.735, 16.374], [1.424, 6.487, 19.683], [9.397, 4.682, 18.452], [10.339, 1.161, 22.338], [9.441, 1.184, 18.514], [7.744, 9.914, 23.422], [5.436, 4.649, 20.241], [1.248, 9.914, 21.857], [7.842, 5.425, 15.015], [2.636, 4.688, 19.499], [2.503, 2.911, 23.438], [7.901, 8.109, 19.501], [10.336, 4.66, 22.34], [8.024, 10.199, 17.858], [7.744, 6.414, 23.425], [2.503, 9.913, 23.438], [9.221, 9.912, 22.041], [2.72, 6.715, 17.824], [10.456, 9.925, 18.559], [6.496, 2.912, 21.835], [1.632, 2.89, 19.804], [5.357, 1.142, 20.107], [7.905, 1.183, 19.935], [7.744, 2.91, 23.424], [3.652, 8.163, 23.854], [5.083, 4.665, 22.318], [6.682, 6.35, 16.308], [6.67, 6.259, 19.723], [1.249, 2.907, 21.856], [3.967, 2.914, 22.039], [9.361, 8.306, 17.967], [4.157, 1.088, 18.415], [4.85, 9.115, 13.099], [5.082, 8.167, 22.316], [5.084, 1.165, 22.318], [5.547, 4.5, 16.174], [1.208, 8.164, 23.815], [8.89, 4.66, 23.856], [0.164, 1.228, 20.224], [10.337, 8.163, 22.34], [2.943, 9.874, 18.108], [5.463, 9.803, 18.276], [5.4, 8.084, 20.155], [1.208, 1.165, 23.815], [8.894, 1.16, 23.856], [10.42, 1.177, 16.616], [9.222, 6.413, 22.046], [3.65, 4.665, 23.853], [5.291, 2.982, 18.239], [6.667, 2.797, 16.322], [1.544, 7.088, 15.982], [5.632, 1.121, 16.5], [1.141, 2.876, 16.417], [3.104, 3.462, 14.047], [10.475, 6.501, 18.124], [2.71, 1.137, 19.954], [10.014, 4.345, 16.479], [6.579, 9.625, 16.352], [7.96, 8.022, 16.504], [0.148, 4.78, 20.167], [2.721, 8.12, 19.961], [0.154, 2.959, 18.42], [5.352, 8.018, 16.267], [7.929, 2.194, 14.8], [9.756, 4.844, 14.523], [0.886, 10.403, 15.274], [2.875, 7.592, 12.361], [3.886, 4.62, 17.782], [2.2, 1.424, 15.403], [0.192, 8.105, 20.208], [7.331, 10.15, 14.625], [0.929, 3.538, 14.51]]}, "structure_after_r2SCAN": {"cell_angstrom": [10.5, 10.5, 29.0], "elements": "Si Si Si O O Si O Si O O O O O Si O Si O Si O O O Si O O Si O O O O O Si Si Si O Si Si O Si O O O O Si O Si O O O O O Si Si O O O Si Si O O O Si O O Si O O O O O O O O Hf O O O Hf O O O O O O O O O O O Hf Hf O O O O Hf O Hf Hf Hf Hf Hf O O O O Hf O Hf O Hf Hf O O O O Hf O O Hf O Hf Hf Hf O O Hf Hf O Hf Hf O O O O Hf O O O O O O O O O Zr Lu O Zr Lu O O O Zr O O O O O O Zr Zr O Zr O O O O", "tags": "10000010011110101010001000001111110011000001101000111111111011110110100012221221221222211111122111212121121212221121112221122111221221211122122111111111111111111111111", "positions_angstrom": [[4.064, 6.222, 11.812], [4.351, 6.326, 8.725], [2.448, 8.462, 7.877], [2.838, 4.144, 6.036], [7.627, 9.33, 5.179], [5.653, 1.527, 7.626], [5.25, 0.667, 8.896], [7.677, 0.293, 5.873], [6.146, 0.677, 6.307], [8.362, 3.143, 11.625], [3.319, 8.528, 14.928], [3.771, 6.19, 10.217], [5.616, 6.757, 11.831], [7.079, 5.138, 5.979], [8.572, 0.684, 12.433], [1.261, 4.443, 6.286], [1.774, 3.615, 10.314], [0.442, 7.311, 6.227], [5.152, 9.022, 10.383], [1.574, 8.473, 6.493], [0.241, 3.421, 5.485], [9.214, 2.897, 5.802], [8.928, 5.914, 12.015], [8.537, 1.519, 5.142], [8.112, 7.9, 5.809], [5.745, 7.101, 8.567], [7.882, 7.853, 7.43], [10.353, 6.924, 7.678], [9.791, 4.348, 9.936], [10.621, 1.731, 11.246], [0.306, 7.384, 9.219], [8.997, 1.652, 11.234], [8.51, 7.197, 11.063], [1.077, 6.132, 9.883], [7.291, 6.694, 8.419], [4.309, 4.074, 6.715], [2.846, 10.107, 13.054], [9.072, 0.574, 14.001], [3.362, 9.729, 8.224], [4.557, 2.524, 7.027], [8.149, 4.062, 5.417], [8.451, 0.153, 7.291], [8.473, 1.536, 8.159], [9.744, 7.919, 10.316], [4.257, 10.132, 9.563], [7.405, 5.312, 7.571], [1.383, 8.553, 9.088], [3.285, 7.091, 7.791], [7.002, 2.208, 8.229], [9.685, 7.836, 5.374], [5.907, 8.346, 11.686], [9.328, 4.426, 11.486], [7.824, 6.384, 9.861], [3.858, 4.884, 12.628], [10.711, 4.037, 12.393], [1.169, 2.865, 11.614], [3.459, 0.907, 12.214], [8.747, 1.176, 9.714], [1.263, 6.184, 14.637], [4.376, 4.826, 8.15], [3.7, 8.73, 13.384], [7.54, 8.352, 11.641], [4.711, 1.614, 12.861], [0.828, 4.608, 9.457], [0.984, 4.418, 7.906], [3.386, 0.416, 10.671], [2.372, 2.155, 12.383], [9.368, 2.627, 7.399], [10.651, 0.186, 14.065], [7.318, 6.586, 5.244], [1.026, 5.926, 5.649], [5.529, 4.662, 5.789], [2.714, 9.602, 19.83], [5.256, 6.148, 22.109], [7.743, 0.902, 23.868], [5.256, 9.647, 22.111], [7.85, 2.704, 19.821], [7.786, 6.148, 21.911], [2.539, 6.144, 21.932], [9.164, 4.302, 20.049], [7.742, 4.399, 23.866], [4.944, 0.894, 23.929], [8.935, 5.666, 18.002], [10.183, 7.896, 23.932], [2.498, 4.394, 23.888], [7.743, 7.904, 23.861], [10.513, 2.641, 22.117], [3.731, 4.182, 16.086], [8.03, 9.645, 19.811], [5.3, 7.86, 18.52], [6.406, 6.03, 18.288], [9.064, 2.612, 17.991], [3.836, 2.363, 17.933], [7.785, 9.655, 21.907], [3.795, 6.145, 23.512], [1.158, 8.561, 16.381], [2.624, 6.236, 19.748], [10.551, 4.468, 18.559], [11.63, 0.893, 22.412], [10.574, 0.922, 18.608], [9.036, 9.646, 23.496], [6.667, 4.39, 20.334], [2.54, 9.646, 21.931], [8.779, 5.153, 15.119], [3.825, 4.424, 19.54], [3.795, 2.643, 23.512], [9.077, 7.874, 19.601], [11.628, 4.392, 22.414], [9.124, 9.955, 17.922], [9.036, 6.146, 23.499], [3.795, 9.645, 23.512], [10.512, 9.644, 22.115], [3.865, 6.424, 17.827], [11.569, 9.651, 18.65], [7.788, 2.644, 21.909], [2.806, 2.631, 19.847], [6.577, 0.882, 20.164], [9.106, 0.924, 20.035], [9.036, 2.642, 23.498], [4.943, 7.895, 23.928], [6.374, 4.397, 22.392], [7.707, 6.129, 16.46], [7.841, 6.014, 19.808], [2.54, 2.639, 21.93], [5.258, 2.646, 22.113], [10.412, 8.078, 18.001], [5.307, 0.84, 18.49], [5.265, 9.043, 13.012], [6.373, 7.899, 22.39], [6.376, 0.897, 22.392], [6.551, 4.286, 16.286], [2.499, 7.896, 23.889], [10.182, 4.392, 23.93], [1.399, 0.957, 20.277], [11.629, 7.895, 22.414], [4.067, 9.621, 18.186], [6.581, 9.548, 18.37], [6.602, 7.823, 20.22], [2.5, 0.897, 23.889], [10.186, 0.892, 23.93], [11.356, 0.968, 16.651], [10.513, 6.145, 22.12], [4.942, 4.397, 23.927], [6.371, 2.754, 18.342], [7.682, 2.586, 16.446], [2.467, 6.918, 16.129], [6.662, 0.885, 16.61], [2.134, 2.642, 16.471], [3.776, 3.256, 13.93], [11.636, 6.314, 18.167], [3.918, 0.909, 20.021], [11.036, 4.13, 16.595], [7.604, 9.391, 16.436], [8.953, 7.795, 16.57], [1.367, 4.539, 20.227], [3.922, 7.84, 20.007], [1.26, 2.706, 18.5], [6.357, 7.785, 16.382], [8.759, 1.968, 14.832], [10.692, 4.652, 14.659], [1.696, 10.233, 15.235], [3.224, 7.487, 12.459], [4.912, 4.355, 17.73], [3.068, 1.225, 15.352], [1.434, 7.847, 20.308], [8.196, 9.889, 14.648], [1.724, 3.297, 14.553]]}, "run_times": ["melt and quench of 2 cells with the learned potential PET-MAD, 64 runs (167 atoms): 2,313 to 8,141 s each on 4 vCPUs (AMD EPYC, Intel Xeon).", "r²SCAN relaxation, 128 runs (167 atoms): 123 to 738 s each on 16 vCPUs (AMD EPYC, Intel Xeon).", "HSE06 single point, 4 runs (167 atoms): 659 to 696 s each on 16 vCPUs (AMD EPYC)."]}